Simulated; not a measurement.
{"formula": "Ca2MnTe3", "space_group": "Cmcm", "property": "phonon spectrum", "method": {"name": "harmonic phonons by finite displacements in r²SCAN+rVV10", "program": "Our DFT code for the forces and phonopy 4.13 for the interpolation, with our own scripts for the force constants and sums", "known_error": "In our tests of r²SCAN, 11 of 136 crystals with a measured structure had an imaginary mode, and in 7 crystals whose lowest mode was at 20i to 73i cm⁻¹, VASP's lay within 9 cm⁻¹ of it."}, "notes": ["The force constants are from frozen waves at 8 distinct wavevectors, on a superlattice that is at least 8 Å across.", "Its magnetic state has less symmetry than its space group, as has any distortion that comes with it, which can split modes, and where it makes two kinds of one named point, the softer is listed.", "The LO–TO splitting is from Born charges and ε∞ found by perturbation theory in our DFT code with PBEsol+U, on the crystal as relaxed in PBEsol+U, with a U of 3.9 eV on Mn, so the longitudinal modes and the highest frequency are less sure than the rest.", "The optical frequencies at Γ are without the shift of the longitudinal modes.", "The zone's boundary is listed only where a wave doubles the cell.", "The dispersion's lines are in the reciprocal axes of the conventional cell, and run from Γ up to the wave that doubles the primitive cell. A point with * is interpolated, which is least sure for the lowest branches, and can make a real mode imaginary. At ζ = 0 the longitudinal modes have their shift for that direction. On a superlattice under 10 Å across, a low mode with * can be off by half or more, as one was in our test of HfVGe. The moments make some equivalent directions unlike. Each line is only one of those, and its indices don't say which.", "A negative frequency is an imaginary one.", "Wavevectors q are in the reciprocal axes of the conventional cell. After ≡ comes the shortest equivalent one.", "The values leave out spin–orbit coupling.", "The remaining notes are on the crystal's structure and ground state.", "Without a U, the gap in r²SCAN+rVV10 of a compound with moments on an open d shell can be several times too narrow.", "With spin–orbit coupling a gap in r²SCAN+rVV10 is usually too narrow, so it needn't be nearer the real one than the gap without.", "r²SCAN+rVV10 can choose the wrong magnetic order, or give one to a crystal that really has none."], "caution": "Some of these results are doubtful; see the notes after them.", "structure": {"cell": {"a": 4.328, "b": 14.289, "c": 11.849}, "sites": [["Ca", "4a", 0, 0, 0], ["Ca", "4c", 0, 0.2351, 0.25], ["Mn", "4c", 0, 0.5241, 0.25], ["Te", "4c", 0, 0.9079, 0.25], ["Te", "8f", 0, 0.3545, 0.5767]], "relaxed_in": "r²SCAN+rVV10", "starting_structure": "a calculated one from the Open Quantum Materials Database"}, "values": {"has_imaginary_modes": true, "most_imaginary_frequency_cm-1": -10, "most_imaginary_at": "q = (1, 0, 0) ≡ (0, 1, 0)", "highest_frequency_cm-1": 234, "optical_frequencies_at_gamma_cm-1": [40, 46, 51, 54, 55, 73, 74, 80, 82, 84, 87, 88, 107, 115, 121, 123, 135, 138, 139, 139, 140, 152, 156, 170, 171, 172, 178, 179, 205, 208, 209, 214, 225], "highest_longitudinal_frequency_at_gamma_cm-1": 233, "frequencies_at_zone_boundary_cm-1": {"q = (1, 0, 0) ≡ (0, 1, 0)": [-10, 36, 38, 52, 60, 60, 60, 64, 65, 68, 68, 69, 80, 80, 85, 97, 112, 122, 130, 133, 135, 138, 144, 156, 161, 170, 170, 172, 178, 179, 181, 199, 205, 208, 228, 234], "q = (0, 0, 1/2)": [17, 17, 29, 29, 40, 40, 69, 69, 70, 70, 77, 77, 82, 82, 99, 99, 119, 119, 135, 135, 137, 137, 139, 139, 159, 159, 170, 170, 178, 178, 204, 204, 210, 210, 218, 218], "q = (1, 0, 1/2) ≡ (0, 1, 1/2)": [36, 36, 46, 46, 53, 53, 62, 62, 64, 64, 76, 76, 78, 78, 89, 89, 117, 117, 132, 132, 136, 136, 148, 148, 166, 166, 170, 170, 180, 180, 189, 189, 210, 210, 229, 229], "q = (1/2, 1/2, 0)": [49, 55, 56, 56, 62, 64, 67, 74, 74, 83, 84, 86, 90, 90, 95, 105, 108, 115, 123, 123, 134, 136, 141, 156, 164, 165, 171, 174, 177, 182, 189, 195, 200, 206, 218, 222], "q = (1/2, 1/2, 1/2)": [53, 53, 58, 58, 65, 65, 70, 70, 74, 74, 86, 86, 91, 91, 96, 96, 115, 115, 122, 122, 136, 136, 148, 148, 164, 164, 174, 174, 179, 179, 194, 194, 202, 202, 220, 220]}, "dispersion_cm-1": {"(ζ, 0, 0)": {"ζ = 0": [0, 0, 0, 40, 46, 51, 54, 55, 73, 74, 80, 82, 84, 87, 88, 107, 115, 121, 123, 138, 139, 139, 140, 142, 152, 156, 170, 172, 178, 178, 205, 208, 209, 214, 216, 225], "ζ = 1/2*": [48, 54, 57, 59, 62, 64, 67, 72, 74, 84, 86, 87, 88, 89, 95, 105, 109, 117, 119, 123, 136, 138, 140, 156, 164, 165, 171, 174, 176, 182, 190, 195, 199, 209, 218, 219], "ζ = 1": [-10, 36, 38, 52, 60, 60, 60, 64, 65, 68, 68, 69, 80, 80, 85, 97, 112, 122, 130, 133, 135, 138, 144, 156, 161, 170, 170, 172, 178, 179, 181, 199, 205, 208, 228, 234]}, "(0, ζ, 0)": {"ζ = 0": [0, 0, 0, 40, 46, 51, 54, 55, 73, 74, 80, 82, 84, 87, 88, 107, 116, 121, 123, 135, 138, 139, 139, 151, 156, 170, 171, 172, 173, 178, 179, 208, 209, 209, 214, 233], "ζ = 1/2*": [6, 25, 33, 40, 52, 54, 55, 57, 69, 71, 76, 81, 81, 82, 85, 102, 116, 121, 126, 136, 137, 137, 141, 156, 157, 169, 170, 172, 176, 179, 180, 202, 207, 208, 223, 234], "ζ = 1": [-10, 36, 38, 52, 60, 60, 60, 64, 65, 68, 68, 69, 80, 80, 85, 97, 112, 122, 130, 133, 135, 138, 144, 156, 161, 170, 170, 172, 178, 179, 181, 199, 205, 208, 228, 234]}, "(0, 0, ζ)": {"ζ = 0": [0, 0, 0, 41, 46, 51, 54, 55, 73, 74, 80, 82, 84, 87, 88, 107, 115, 123, 130, 135, 138, 139, 139, 140, 152, 162, 170, 171, 178, 179, 201, 205, 208, 209, 214, 225], "ζ = 1/4*": [7, 15, 19, 35, 42, 45, 61, 63, 73, 74, 78, 81, 82, 83, 93, 105, 116, 122, 132, 135, 138, 138, 139, 140, 154, 161, 170, 171, 178, 179, 202, 205, 209, 209, 214, 223], "ζ = 1/2": [17, 17, 29, 29, 40, 40, 69, 69, 70, 70, 77, 77, 82, 82, 99, 99, 119, 119, 135, 135, 137, 137, 139, 139, 159, 159, 170, 170, 178, 178, 204, 204, 210, 210, 218, 218]}}, "density_of_states": {"bin_width_cm-1": 20, "percent_of_modes": [1, 3, 11, 17, 11, 8, 11, 9, 10, 9, 9, 2], "percent_imaginary": "<0.1"}, "mean_frequency_cm-1": null, "zero_point_energy_meV_per_atom": null, "vibrational_entropy_J_per_K_mol_atoms": null, "isochoric_heat_capacity_J_per_K_mol_atoms": null}, "ground_state": {"method": "r²SCAN+rVV10", "program": "our DFT code", "energy_above_hull_meV_per_atom": 83, "magnetic_order": "antiferromagnetic"}, "notes_on_the_results": {"notes": ["There are imaginary modes at 1 of the 8 wavevectors that were calculated. The lowest calculated mode is 10i cm⁻¹ at the zone-boundary point q = (1, 0, 0) ≡ (0, 1, 0). It has 70% of its kinetic energy on Te and 24% on Ca, and moves the atoms mostly along c. Ca moves furthest. So the crystal would probably distort at 0 K, unless zero-point motion prevents it. Heat can make such a structure stable, which harmonic phonons can't show.", "The sums over the modes don't count as values, since they need every mode to be real. With every imaginary mode taken as a real one of the same size, the sums over the zone give a mean frequency of 123 cm⁻¹, a zero-point energy of 22.8 meV per atom, and at 298 K an entropy of 41.6 and a heat capacity of 24.1 J/(K·mol of atoms).", "The forces are those of its calculated antiferromagnetic order at 0 K.", "The remaining notes are on the crystal's structure and ground state.", "The ground state's band edges weren't searched for again with spin–orbit coupling, so its gap with that may be too wide."]}, "run_times": {"this_property": ["Our DFT code, r²SCAN+rVV10 single point, 97 runs (spin-polarised): from 22 s (24 atoms, 40 k-points) to 3.5 min (48 atoms, 20 k-points) on 16 vCPUs, summing to 2.5 h.", "Our DFT code, PBEsol+U single point (24 atoms, 12 k-points, spin-polarised): 18 s on 4 vCPUs (Intel Xeon).", "Our DFT code, PBEsol+U single point (24 atoms, 60 k-points, spin-polarised): 26 s on 16 vCPUs (Intel Xeon).", "Our DFT code, PBEsol+U relaxation (24 atoms, 12 k-points, spin-polarised, 5 steps): 24 s on 16 vCPUs (Intel Xeon).", "Our DFT code, PBEsol+U single point with band energies, 3 runs (24 atoms, 60 k-points, spin-polarised): from 32 s (bands at 10 k-points) to 2.1 min (bands at 69 k-points) on 16 vCPUs (Intel Xeon), summing to 3.5 min.", "Our DFT code, PBEsol+U DFPT permittivity and Born charges with their ground state (24 atoms, 24 k-points, further k-points of its own for the field's response, spin-polarised): 9.8 min on 16 vCPUs (Intel Xeon).", "phonopy, phonon spectrum and thermal properties from given force constants (12 atoms): 3 s on 4 vCPUs (AMD EPYC).", "phonopy, phonon density of states from given force constants (12 atoms): 2 s on 4 vCPUs (AMD EPYC).", "phonopy, phonon dispersion from given force constants (12 atoms): 2 s on 4 vCPUs (AMD EPYC).", "Together these used 43 vCPU-hours."]}}